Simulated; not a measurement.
{"formula": "Nb2Te9", "space_group": "P-1", "property": "band gap under pressure", "method": {"name": "r²SCAN+rVV10, from cells of slightly less and more volume with the shape and atoms relaxed, at 0 K", "program": "dft", "known_error": "In our tests of r²SCAN on nine mostly stiff crystals without moments, the gap's dE/d ln V was on average 1.0 eV from the measured one and its dE/dP 7 meV per GPa, though a soft crystal's error per GPa can be many times that."}, "notes": ["Its molecules, chains or layers are only weakly bound to one another, so the modulus, and any slope per GPa, is rough.", "The slopes leave out spin–orbit coupling, which can change them.", "The remaining notes are on the crystal's structure and ground state.", "Without spin–orbit coupling, a narrow gap in r²SCAN+rVV10 of a compound of Sb, Te, Hg or Tl can be too wide as well as too narrow."], "values": {"gap_slope_with_pressure_meV_per_GPa": -216, "gap_slope_with_log_volume_eV": 3.49, "least_direct_gap_slope_with_log_volume_eV": 3.28, "hydrostatic_bulk_modulus_GPa": 16.1}, "structure": {"cell": {"a": 9.001, "b": 8.99, "c": 9.113, "alpha": 99.9, "beta": 94.48, "gamma": 92.22}, "sites": [["Nb", "2i", 0.0796, 0.1341, 0.1021], ["Nb", "2i", 0.4158, 0.4022, 0.3665], ["Te", "2i", 0.0616, 0.5932, 0.7794], ["Te", "2i", 0.076, 0.8349, 0.1736], ["Te", "2i", 0.1202, 0.2803, 0.4201], ["Te", "2i", 0.1773, 0.0157, 0.815], ["Te", "2i", 0.2347, 0.4225, 0.0908], ["Te", "2i", 0.3058, 0.6798, 0.5111], ["Te", "2i", 0.3909, 0.0866, 0.203], ["Te", "2i", 0.4565, 0.3074, 0.6518], ["Te", "2i", 0.4606, 0.6914, 0.9144]], "relaxed_in": "r²SCAN+rVV10", "starting_structure": "a guess, made by putting other elements into another crystal's structure, and relaxing or resizing it with learned potentials"}, "ground_state": {"method": "r²SCAN+rVV10", "program": "dft", "energy_above_hull_meV_per_atom": 19, "band_gap_eV": 0.54, "band_gap_with_spin_orbit_eV": 0.52, "magnetic_order": "none"}, "notes_on_the_results": {"notes": ["With 2% less and more volume (steps of 0.02 in ln V), and the shape and atoms relaxed, the pressure changes by +0.35 and −0.30 GPa, which is a bulk modulus of 16.1 GPa. Each 1% of volume changes a by 0.34%, b by 0.34% and c by 0.42%, and the angles too.", "The r²SCAN+rVV10 gap changes by −71 meV when squeezed and by +68 meV when stretched, so dE/d ln V is 3.49 eV and dE/dP is −216.3 meV per GPa.", "The least direct gap changes by −68 meV when squeezed and by +63 meV when stretched, so its dE/d ln V is 3.28 eV and its dE/dP is −203.0 meV per GPa."]}, "run_times": {"this_property": ["r²SCAN+rVV10 relaxation in a fixed cell, 11 runs (22 atoms, 60 k-points): from 29 s (3 steps) to 1.9 min (6 steps) on 16 vCPUs, summing to 16 min.", "r²SCAN+rVV10 single point with band energies, 3 runs (22 atoms, 36 k-points, bands at 59 k-points): 34 to 38 s each on 16 vCPUs (AMD EPYC), summing to 1.8 min.", "Together these used 4.8 vCPU-hours."]}}